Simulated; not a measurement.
{"formula": "Y2Ir4AlGe3", "space_group": "P-4m2", "property": "Bader charges", "method": {"name": "r²SCAN, with Bader's analysis of the density", "program": "our DFT code", "known_error": "In our tests on over 100 crystals, our DFT code's and VASP's mean charges of an element differed by 0.01 e in the median, and by about 0.3 e at most, in perchlorates, where our DFT code's match a calculation with all the electrons."}, "notes": ["Sites are numbered by element in the order of the structure's list, and are given only where an element's atoms differ by 0.05 e or more.", "A Bader charge is not an oxidation state: in a salt it's usually smaller, and in an alloy it also counts how the atoms share the space.", "Our own script averages the atoms' charges, and gives any maximum of the density on a bond between two like atoms of a non-metal or metalloid to those atoms.", "Electrons between the atoms, as in an electride, count as an atom's unless the density has a maximum there.", "The values leave out spin–orbit coupling."], "structure": {"cell": {"a": 4.137, "c": 10.329}, "sites": [["Y", "2g", 0, 0.5, 0.2474], ["Ir", "1a", 0, 0, 0], ["Ir", "1b", 0.5, 0.5, 0], ["Ir", "2g", 0, 0.5, 0.6352], ["Al", "1c", 0.5, 0.5, 0.5], ["Ge", "1d", 0, 0, 0.5], ["Ge", "2g", 0, 0.5, 0.8688]], "relaxed_in": "r²SCAN", "starting_structure": "a calculated one from the Alexandria database"}, "values": {"mean_charges_e": {"Y": 1.84, "Ir": -1.59, "Al": 1.97, "Ge": 0.24}, "charges_of_unlike_sites_e": {"Ir1": -0.93, "Ir2": -0.94, "Ir3": -2.25, "Ge1": 0.2, "Ge2": 0.26}, "mean_basin_volumes_Å3": {"Y": 14.9, "Ir": 24.2, "Al": 6.2, "Ge": 14.6}}, "ground_state": {"method": "r²SCAN", "program": "our DFT code", "energy_above_hull_meV_per_atom": 64, "magnetic_order": "none"}, "run_times": {"this_property": ["Our DFT code, r²SCAN single point with Bader charges (10 atoms, 486 k-points): 44 s on 4 vCPUs (AMD EPYC)."]}}